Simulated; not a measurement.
{"formula": "MnSbO", "space_group": "P4/nmm", "property": "lattice thermal conductivity", "of": {"temperature_K": 300}, "method": {"name": "harmonic phonons by finite displacements in r²SCAN+rVV10", "program": "Our DFT code for the forces and phonopy 4.13 for the interpolation, with our own scripts for the force constants and sums", "known_error": "In our tests of r²SCAN, 11 of 136 crystals with a measured structure had an imaginary mode, and in 7 crystals whose lowest mode was at 20i to 73i cm⁻¹, VASP's lay within 9 cm⁻¹ of it."}, "notes": ["The electrons are smeared by 0.15 eV, which weakens any anomaly that comes from the Fermi surface.", "The k-points can move a metal's low modes far: in our tests a denser mesh raised one by half in one metal, and made a large imaginary one real in another.", "The values leave out spin–orbit coupling.", "The remaining notes are on the crystal's structure and ground state.", "Without a U, r²SCAN+rVV10 can turn an insulating oxide or halide with moments into a metal.", "r²SCAN+rVV10 can give a metal moments that are too large, or that the real one lacks, and can choose the wrong order.", "r²SCAN's large moments on Mn made several metals' volumes over 5% too large in our tests."], "caution": "The crystal's structure or ground state is in some doubt; see the notes after the results.", "values": {"conductivity_W_per_m_K": null}, "structure": {"origin_choice": 2, "cell": {"a": 3.969, "c": 7.384}, "sites": [["Mn", "2c", 0.25, 0.25, 0.0497], ["Sb", "2c", 0.25, 0.25, 0.4343], ["O", "2a", 0.75, 0.25, 0]], "relaxed_in": "r²SCAN+rVV10", "starting_structure": "a calculated one, made by putting other elements into a structure from the Materials Project or the Crystallography Open Database and relaxing it with the learned potential PET-OMat"}, "ground_state": {"method": "r²SCAN+rVV10", "program": "our DFT code", "energy_above_hull_meV_per_atom": 142, "magnetic_order": "antiferromagnetic"}, "notes_on_the_results": {"notes": ["No conductivity was calculated, since the Boltzmann equation needs every phonon to be real.", "There are imaginary modes at 2 of the 6 wavevectors that were calculated. The lowest calculated mode is 45i cm⁻¹ at A. It has 71% of its kinetic energy on Mn and 21% on Sb, and moves the atoms mostly along c. Mn moves furthest. So in r²SCAN the crystal would distort at 0 K, but that functional can invent such a mode in a magnetic metal. In our test it gave a stable ferromagnet (hcp Co) a mode of about 250i cm⁻¹ in two codes, where PBEsol has a real one at 266 cm⁻¹.", "The remaining notes are on the crystal's structure and ground state.", "The crystal's relaxation moved far from the starting structure.", "The crystal's relaxation began in space group Pmn2_1 with 6 atoms in the primitive cell, and ended within 0.03 Å of the higher symmetry of space group P4/nmm.", "The crystal's strongest bonds, judged by their lengths, formed layers before its relaxation, and now form a three-dimensional network."]}, "run_times": {"this_property": ["Our DFT code, r²SCAN+rVV10 single point, 28 runs (spin-polarised): from 13 s (12 atoms, 400 k-points) to 4.1 min (24 atoms, 432 k-points) on 16 vCPUs (AMD EPYC), summing to 45 min.", "phonopy, phonon spectrum and thermal properties from given force constants (6 atoms): 1 s on 4 vCPUs (AMD EPYC).", "phonopy, phonon density of states from given force constants (6 atoms): 2 s on 4 vCPUs (AMD EPYC).", "Together these used 12 vCPU-hours."]}}